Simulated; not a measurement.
{"formula": "BaCaVO(PO4)2", "space_group": "P2_1/c", "property": "lattice thermal conductivity", "of": {"temperature_K": 300}, "method": {"name": "the phonons' Boltzmann equation with three-phonon, four-phonon and isotope scattering but none by spins, and wave-like tunnelling between branches, on forces from r²SCAN+U", "program": "The DFT code, phono3py 4.13 and FourPhonon 1.3, with our own scripts for the force constants", "known_error": "In our test of r²SCAN near 300 K on 44 crystals that are bonded in three dimensions, it lay typically 13% above single crystals' measured values and 50% above polycrystals', and one in ten was off by a factor of 2. None of those was a metal or a magnet, or held hydrogen."}, "notes": ["The conductivity is a mean over directions, for the perfect lattice as it is at 0 K, whether or not that survives to this temperature.", "The force constants were fitted to the forces in 70 randomly displaced supercells, with Born charges found by perturbation theory with PBEsol+U, on the crystal as relaxed in that, with a U of 2.4 eV on V.", "The forces are those of the ferromagnetic state that was calculated, at 0 K. Heat that the spins carry is left out, and so is their scattering of phonons. That scattering would lower the lattice's part, above all where the spins are disordered. In our test at 300 K, MnF₂, MnO and MnTe, and NiO and Fe₂O₃ with a U, came out at 0.7 to 1.4 times their measured conductivities, but Cr₂O₃ at 3.4 times.", "The strongest bonds set the cubic forces' share, which says little of a loosely held atom.", "The carriers' medians are weighted by the heat that each mode carries, and that of the free path needn't be the product of the other two. These medians follow whichever modes still carry the heat, so more scattering can raise them.", "Branches are counted from the lowest at each wavevector.", "The phonons' mesh has 75 wavevectors, and a listed mode's share of the heat is that of all its equivalent wavevectors together. The modes nearest Γ also stand for the longer waves that the mesh misses, so their shares, and those of the lowest frequencies, depend on the mesh.", "Tunnelling between branches is in the conductivity, and is left out of the shares of the heat and of the medians.", "An element's sites are numbered in the order in which the structure lists them.", "The heat capacity and the diffusivity too are the vibrations' alone.", "Wavevectors q are in the reciprocal axes of the conventional cell.", "The remaining notes are on the crystal's structure and ground state.", "r²SCAN+U can choose the wrong magnetic order, or give one to a crystal that really has none.", "A U can give moments to a compound with one d electron that really has none, as it does the metal SrVO₃, and VO₂, whose ions really pair."], "caution": "The crystal's structure or ground state is in some doubt; see the notes after the results.", "structure": {"cell": {"a": 7.307, "b": 7.053, "c": 14.474, "beta": 101.62}, "sites": [["Ba", "4e", 0.1211, 0.2347, 0.0718], ["Ca", "4e", 0.3114, 0.0193, 0.8395], ["V", "4e", 0.3456, 0.5155, 0.8323], ["P", "4e", 0.038, 0.7235, 0.1994], ["P", "4e", 0.3779, 0.7241, 0.9989], ["O", "4e", 0.0033, 0.6179, 0.6268], ["O", "4e", 0.1359, 0.5482, 0.1744], ["O", "4e", 0.1522, 0.7141, 0.7979], ["O", "4e", 0.1615, 0.1793, 0.2806], ["O", "4e", 0.2387, 0.5599, 0.9753], ["O", "4e", 0.2837, 0.5827, 0.4956], ["O", "4e", 0.4536, 0.5301, 0.7457], ["O", "4e", 0.4785, 0.201, 0.4076], ["O", "4e", 0.4868, 0.7208, 0.915]], "relaxed_in": "r²SCAN+U (U = 1 eV on V)", "starting_structure": "a measured one from the Crystallography Open Database"}, "values": {"conductivity_W_per_m_K": 1.4, "conductivity_by_axis_W_per_m_K": {"a": 1.3, "b": 1.3, "c": 1.3}, "principal_conductivities_W_per_m_K": [1.1, 1.3, 1.6], "isotopically_pure_conductivity_W_per_m_K": 1.4, "conductivity_in_100_nm_grains_W_per_m_K": 1.2, "frequency_below_which_heat_is_carried_in_100_nm_grains_cm-1": {"50%": 55, "90%": 334}, "percent_of_heat_by_the_lowest_three_branches_in_100_nm_grains": 53, "lattice_thermal_diffusivity_mm2_per_s": 0.62, "isochoric_heat_capacity_MJ_per_m3_K": 2.17, "heat_carriers": {"median_free_path_nm": 13, "median_speed_km_per_s": 2.6, "median_lifetime_ps": 4.7, "percent_of_heat_capacity_that_carries_half_the_heat": 0.62}, "frequency_below_which_heat_is_carried_cm-1": {"50%": 51, "90%": 272}, "percent_of_heat_by_frequency_cm-1": {"0 to 50": 47, "50 to 100": 30, "100 to 150": 6, "150 to 200": 4, "200 to 250": 3, "250 to 300": 2, "300 to 350": 2, "350 to 400": 2, "over 400": 5}, "percent_of_heat_by_branch": {"1": 23, "2": 25, "3": 12, "4": 4, "5": 3, "6": 2, "7 to 168": 32}, "modes_that_carry_the_most_heat": [{"branch": 2, "at": "q = (0, 0, 1/3)", "equivalent_wavevectors": 2, "frequency_cm-1": 28, "speed_km_per_s": 3.6, "lifetime_ps": 14, "percent_of_heat": 5.0}, {"branch": 2, "at": "q = (1/5, 0, 0)", "equivalent_wavevectors": 2, "frequency_cm-1": 31, "speed_km_per_s": 3.4, "lifetime_ps": 13, "percent_of_heat": 4.7}, {"branch": 1, "at": "q = (0, 0, 1/3)", "equivalent_wavevectors": 2, "frequency_cm-1": 25, "speed_km_per_s": 3.2, "lifetime_ps": 15, "percent_of_heat": 4.2}, {"branch": 3, "at": "q = (0, 1/5, 0)", "equivalent_wavevectors": 2, "frequency_cm-1": 55, "speed_km_per_s": 4.6, "lifetime_ps": 5.5, "percent_of_heat": 4.0}, {"branch": 1, "at": "q = (1/5, 0, 0)", "equivalent_wavevectors": 2, "frequency_cm-1": 30, "speed_km_per_s": 3.1, "lifetime_ps": 12, "percent_of_heat": 3.7}, {"branch": 2, "at": "q = (0, 1/5, 0)", "equivalent_wavevectors": 2, "frequency_cm-1": 36, "speed_km_per_s": 3.3, "lifetime_ps": 9.2, "percent_of_heat": 3.4}, {"branch": 2, "at": "q = (0, 1/5, 1/3)", "equivalent_wavevectors": 4, "frequency_cm-1": 38, "speed_km_per_s": 2.8, "lifetime_ps": 7.5, "percent_of_heat": 3.2}, {"branch": 2, "at": "q = (1/5, 1/5, 0)", "equivalent_wavevectors": 4, "frequency_cm-1": 42, "speed_km_per_s": 2.8, "lifetime_ps": 6.6, "percent_of_heat": 2.9}], "heat_capacity_weighted_anharmonic_linewidth_percent_of_frequency": 2.7, "cubic_forces_at_classical_thermal_displacements_percent_of_harmonic": 14, "four_phonon_percent_of_heat_carrying_phonons_scattering": 11, "tunnelling_percent_of_conductivity": 33}, "ground_state": {"method": "r²SCAN+U", "program": "dft", "energy_above_hull_meV_per_atom": 0, "magnetic_order": "ferromagnetic", "kind_of_order_is_decided_in_this_method": false}, "notes_on_the_results": {"notes": ["The direction of the lowest principal value lies 39° from a.", "The conductivity would be 11% higher without four-phonon scattering, and unchanged in the relaxation-time approximation.", "Our own correction for the longest sound waves, which phono3py's mesh samples poorly, gives 13% of the conductivity.", "The grains' walls are taken to scatter every phonon. The conductivity in grains includes 0.45 W/(m K) of tunnelling, which was calculated again with the walls' scattering added to the modes' widths.", "Tunnelling isn't calculated again for the mean values without four-phonon scattering and with one isotope of each element, but is held at 0.45 W/(m K).", "By the fitted force constants, the lowest optical mode at Γ is 58 cm⁻¹, with 56% of its kinetic energy on Ba and 29% on O (14% on O7); and the lowest mode of the waves that double the cell, at q = (0, 0, 1/2), is 36 cm⁻¹, moving the atoms mostly along a, with 36% of its kinetic energy on Ba, 31% on O, 13% on P and 11% on V. Under 40 cm⁻¹ the fit can be off by tens of cm⁻¹, and can hide a weak instability. A mode can be low because its atoms are heavy, so these shares needn't show which atom is held most loosely.", "A separate calculation of its harmonic spectrum, by frozen waves, found no imaginary mode at its own wavevectors.", "The remaining notes are on the crystal's structure and ground state.", "The magnetic order is undecided, since the lowest states are too close to rank with confidence."]}, "run_times": {"this_property": ["Drawing of randomly displaced supercells: 8 s on 4 vCPUs (AMD EPYC).", "r²SCAN+U single point, 74 runs (spin-polarised): from 34 s (168 atoms, 2 k-points) to 15 min (280 atoms, 6 k-points) on 16 vCPUs (Intel Xeon), summing to 3.7 h.", "PBEsol+U single point, 3 runs (56 atoms, spin-polarised): from 18 s (18 k-points) to 53 s (60 k-points) on 16 vCPUs (Intel Xeon), summing to 95 s.", "PBEsol+U search for the lowest filling of the orbitals (56 atoms, 4 k-points, spin-polarised, light settings): 54 s on 4 vCPUs (AMD EPYC).", "PBEsol+U relaxation (56 atoms, 18 k-points, spin-polarised, 6 steps): 38 s on 16 vCPUs (Intel Xeon).", "PBEsol+U single point with band energies, 3 runs (56 atoms, 60 k-points, spin-polarised): from 80 s (bands at 8 k-points) to 1.8 min (bands at 60 k-points) on 16 vCPUs (Intel Xeon), summing to 4.7 min.", "PBEsol+U DFPT permittivity and Born charges with their ground state (56 atoms, 24 k-points, further k-points of its own for the field's response, spin-polarised): 3.4 min on 16 vCPUs (Intel Xeon).", "phono3py and FourPhonon, phonon Boltzmann transport with three-phonon scattering and randomly sampled four-phonon processes, after a fit of force constants to given forces (56 atoms, 75 three-phonon q-points): 20 min on 32 vCPUs (AMD EPYC).", "Together these used 72 vCPU-hours."]}}